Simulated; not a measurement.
{"formula": "Bi6ZnO7(PO4)2", "space_group": "C2", "property": "doping limits", "method": {"name": "r²SCAN supercells of the charged native defects, at one k-point, corrected for their size, and set against HSE06's band edges", "program": "VASP 6.6.1, with our DFT code for the band edges and the permittivity, and pydefect 0.10.1 for the correction", "known_error": "Where two crystals' limits differed by 0.75 eV or more, the one with the lower value had reached the higher measured carrier density in 26 of 26 p-type pairs, mostly against three oxides, and 36 of 47 n-type ones, and in wide gaps the limits can be too hopeful by 0.7 eV or more."}, "notes": ["A limit is the Fermi level at which the first of these native defects costs nothing, and says nothing of whether a dopant dissolves or is shallow.", "The remaining notes are on the crystal's structure and ground state.", "With spin–orbit coupling a gap in r²SCAN is usually too narrow, so it needn't be nearer the real one than the gap without."], "caution": "The crystal's structure or ground state is in some doubt; see the notes after the results.", "values": {"host_band_gap_eV": 4.06, "p_type_limit_above_valence_band_eV": null, "n_type_limit_below_conduction_band_eV": null, "growth_for_these_limits": "the best for each doping"}, "structure": {"cell": {"a": 15.232, "b": 5.456, "c": 17.123, "beta": 104.6}, "sites": [["Bi", "4c", 0.0219, 0, 0.4039], ["Bi", "4c", 0.0278, 0.543, 0.7444], ["Bi", "4c", 0.0709, 1.0072, 0.924], ["Bi", "4c", 0.0958, 0.5032, 0.0881], ["Bi", "4c", 0.1429, 0.0201, 0.244], ["Bi", "4c", 0.2083, 0.4855, 0.3904], ["Zn", "4c", 0.1893, 0.9761, 0.77], ["P", "4c", 0.1389, 0.4371, 0.5754], ["P", "4c", 0.2163, 0.4667, 0.8979], ["O", "2a", 0, 0.26, 0], ["O", "2a", 0, 0.7502, 0], ["O", "4c", 0.0229, 0.7373, 0.1612], ["O", "4c", 0.0327, 0.2333, 0.1595], ["O", "4c", 0.0516, 0.3837, 0.6044], ["O", "4c", 0.0688, 0.911, 0.7099], ["O", "4c", 0.0924, 0.7201, 0.3375], ["O", "4c", 0.0944, 0.2102, 0.3365], ["O", "4c", 0.1409, 0.2719, 0.5026], ["O", "4c", 0.1438, 0.7087, 0.5553], ["O", "4c", 0.1754, 0.6945, 0.8462], ["O", "4c", 0.176, 0.4502, 0.9706], ["O", "4c", 0.1808, 0.2386, 0.8438], ["O", "4c", 0.1795, -0.0239, 0.0835], ["O", "4c", 0.2063, 0.4034, 0.2646], ["O", "4c", 0.2222, 0.3598, 0.6449]], "relaxed_in": "r²SCAN", "starting_structure": "a calculated one from the Materials Project"}, "ground_state": {"method": "r²SCAN", "program": "our DFT code", "energy_above_hull_meV_per_atom": 0, "magnetic_order": "none"}, "notes_on_the_results": {"notes": ["The limits are from vacancies of Bi, Zn, P and O; the vacancy of a whole PO₄ ion; interstitial Bi, Zn, P and O; the antisites O on Zn, O on Bi, O on P, Zn on O, Bi on O, Bi on Zn, P on O, P on Zn, P on Bi, Zn on Bi and Zn on P. Of the sites of Bi and O, only three each were calculated. Net charges are in brackets, with any spin. With its electrons paired, each is taken at its usual charges, or, if it has none, at growing charges of both signs, up to one that is too great for it, and beyond 4 only as far as its ions' full charges lead. Unpaired electrons are tried where one of those states has a level for them. A listed state needn't be the defect's stable one anywhere in the gap, and at a high charge may include carriers that the host traps beside it. No molecular ion was calculated as an interstitial. The supercell has 144 atoms, and its images lie 11.2 Å apart. There, at one mean-value k-point, away from Γ, VASP relaxed 233 defect structures with PBEsol, and then, with r²SCAN, each defect's best at each charge that it held. A relaxation stops, often at its first step in the second functional, once it is predicted to gain under 4 meV more in the first or 8 meV in the second, and that gain is counted. One that runs out of steps may have up to 50 meV left. The size correction (after Kumagai and Oba) uses a static permittivity of 20 to 38 by axis.", "Aligned by the mean electrostatic potential, HSE06's valence-band top lies 0.60 eV below r²SCAN's, and its conduction-band bottom 0.22 eV above r²SCAN's, whose gap is 3.24 eV with the supercell's settings. These values leave out spin–orbit coupling, which narrows the ground state's gap by 0.39 eV. HSE06 can make a gap this wide too narrow, and both limits too hopeful. In our tests the limits were up to 0.7 eV too hopeful in main-group oxides and nitrides, and the gaps fell shortest in salts, while those of titanates and a tantalate were about right. The chemical potentials are bounded by the crystal's competing phases, calculated in our DFT code with r²SCAN at 0 K, and by O₂ at 1000 K and 1 bar, with free energies from CODATA and the NIST-JANAF tables. Any lower form of its own formula is ignored.", "p-type limit: not settled, since the atoms didn't settle around one form of Bi on O (5+) and one form of P on O (7+), which might pin first. The structures that did settle put it at 1.39 eV or more, counted from the valence-band top into the gap. With the Fermi level at that value, the O vacancy (2+) and the PO₄ vacancy (3+) cost nothing. This is with chemical potentials, counted from the elements at 0 K, of −1.65 eV for Bi, −2.17 eV for Zn, −6.65 eV for P and −1.10 eV for O, in equilibrium with O₂ gas at 1000 K and 1 bar and solid ZnO from the Materials Project.", "In that growth, with the Fermi level at the valence-band top, the formation energies, in the order in which the donors would pin it, are −2.77 eV for the O vacancy (2+), −4.16 eV for the PO₄ vacancy (3+), −3.69 eV for P on Zn (3+), −4.44 eV for Zn on O (4+), −2.13 eV for interstitial Zn (2+), −3.08 eV for Bi on Zn (3+), −4.99 eV for Bi on O (5+), −0.95 eV for Bi on Zn (+), −2.77 eV for interstitial Bi (3+), −1.79 eV for Bi on Zn (2+, spin 1/2), −4.46 eV for interstitial P (5+), −5.88 eV for P on O (7+), −4.44 eV for P on O (6+, spin 1/2), −3.67 eV for P on O (5+), −2.58 eV for Bi on O (4+, spin 1/2), −1.27 eV for P on Bi (2+), −1.12 eV for the PO₄ vacancy (2+, spin 1/2), −1.61 eV for Zn on O (3+, spin 1/2), −1.55 eV for Bi on O (3+), −0.43 eV for interstitial Bi (2+, spin 1/2), −0.18 eV for P on O (4+, spin 1/2), 0.74 eV for O on Zn (4+), 0.41 eV for Zn on O (2+), 0.37 eV for the O vacancy (+, spin 1/2), 1.26 eV for O on Zn (3+, spin 1/2), 0.89 eV for Bi on O (2+, spin 1/2), 1.74 eV for P on O (3+), 2.08 eV for O on Zn (2+), 3.31 eV for O on Bi (3+), 4.35 eV for O on P (3+), 3.72 eV for O on Bi (2+, spin 1/2), 4.46 eV for O on P (2+, spin 1/2), 2.57 eV for O on Zn (+, spin 1/2), 5.83 eV for P on O (2+, spin 1/2), 3.13 eV for Bi on O (+), 5.01 eV for O on Bi (+), 5.94 eV for O on P (+, spin 1) and 7.92 eV for P on O (+). For interstitial Bi (5+) there is only a rough estimate from PBEsol, by which it would pin the Fermi level later. Around the O vacancy (2+), its 4 nearest Bi (at first 2.22 to 2.68 Å away) move by 0.1 to 0.4 Å outwards, and its nearest O (at first 2.65 Å away) moves about 0.25 Å inwards.", "n-type limit: not settled, since the atoms didn't settle around one form of the P vacancy (5−), which might pin first. The structures that did settle put it at 0.75 eV or more, counted from the conduction-band bottom into the gap. With the Fermi level at that value, the Zn vacancy (2−) and Zn on P (3−) cost nothing. This is with chemical potentials, counted from the elements at 0 K, of 0.00 eV for Bi, −1.11 eV for Zn, −3.57 eV for P and −2.24 eV for O, in equilibrium with elemental Bi and solid BiPO₄ from the Materials Project.", "In that growth, with the Fermi level at the conduction-band bottom, the formation energies, in the order in which the acceptors would pin it, are −1.50 eV for the Zn vacancy (2−), −2.25 eV for Zn on P (3−), −1.49 eV for interstitial O (2−), −2.14 eV for the Bi vacancy (3−), −2.75 eV for the P vacancy (5−), −2.37 eV for O on Bi (5−), −0.10 eV for Zn on Bi (−), −0.15 eV for O on P (5−), −0.10 eV for the P vacancy (4−, spin 1/2), 0.03 eV for O on Bi (4−, spin 1/2), 0.62 eV for Zn on P (2−, spin 1/2), 1.24 eV for O on Bi (3−), 1.67 eV for O on P (4−, spin 1/2), 1.54 eV for Bi on O (3−), 1.47 eV for the Bi vacancy (2−, spin 1/2), 2.99 eV for Zn on O (4−), 1.68 eV for O on Zn (2−), 2.10 eV for Bi on O (2−, spin 1/2), 3.26 eV for Zn on O (3−, spin 1/2), 4.08 eV for O on P (3−), 1.47 eV for interstitial O (−, spin 1/2), 3.12 eV for O on Bi (2−, spin 1/2), 4.71 eV for P on O (3−), 1.61 eV for the Zn vacancy (−, spin 1/2), 3.72 eV for Zn on O (2−), 2.64 eV for Bi on O (−), 6.11 eV for O on P (2−, spin 1/2), 3.66 eV for O on Zn (−, spin 1/2), 4.32 eV for Zn on O (−, spin 1/2), 4.61 eV for P on O (−), 5.74 eV for O on Bi (−) and 8.90 eV for O on P (−, spin 1). Where a defect costs more at a greater charge, by these energies it never takes that charge with the Fermi level in the gap. For O on P (7−), a lower form of Zn on O (2−) and a lower form of Zn on O (4−) there is only a rough estimate from PBEsol, by which each would pin the Fermi level later. Around the Zn vacancy (2−), its 4 nearest O (at first 1.87 to 2.06 Å away) move by up to 0.3 Å outwards and 0.1 Å inwards.", "O on Zn (4−), O on Zn (3−) and P on O (2−) are left out, since each doesn't hold that charge here, and gives electrons to the conduction band or to distant atoms. Whether a defect holds a charge was tested only in PBEsol or r²SCAN, so a state that is left out might be held with the Fermi level between r²SCAN's band edge and HSE06's. One of the runs for O on P (−, spin 1) gave no usable energy, so a cheaper form may have been missed. A hole or an electron in a wide orbital that is made of a band's own states is taken to move with that band's edge from r²SCAN to HSE06. The formation energies above include that change, which is 0.60 eV for the Bi vacancy (2−, spin 1/2).", "The remaining notes are on the crystal's structure and ground state.", "The ground state's band edges weren't searched for again with spin–orbit coupling, so its gap with that may be too wide.", "Without spin–orbit coupling, a wide gap in r²SCAN of an oxide of Bi is typically within about 10% of the measured edge of absorption."]}, "run_times": {"this_property": ["Our DFT code, r²SCAN single point, 2 runs (48 atoms): 20 s (25 k-points) and 49 s (80 k-points) on 16 vCPUs (AMD EPYC).", "Our DFT code, HSE06 single point with band energies (48 atoms, 12 k-points, bands at 5 k-points): 7.1 min on 32 vCPUs (AMD EPYC).", "Our DFT code, r²SCAN single point with band energies (48 atoms, 36 k-points, bands at 4 k-points): 28 s on 16 vCPUs (AMD EPYC).", "Our DFT code, r²SCAN DFPT Γ-point phonons, permittivity and Born charges with their ground state (48 atoms, 25 k-points, further k-points of its own for the field's response): 9.5 min on 16 vCPUs (AMD EPYC).", "pydefect, finite-size charge corrections, 304 runs: 2 to 5 s each on 4 vCPUs, summing to 17 min.", "Our DFT code, r²SCAN DFPT permittivity and Born charges with their ground state (48 atoms, 25 k-points, further k-points of its own for the field's response): 69 s on 16 vCPUs (AMD EPYC).", "Our DFT code, RPA@r²SCAN dielectric matrix at one q-point with its ground state (48 atoms, 3 k-points, 2,872 empty bands, 100 eV screening cutoff): 7.0 min on 16 vCPUs (AMD EPYC).", "Our DFT code, DD-RSH-CAM single point (48 atoms, 12 k-points): 5.2 min on 32 vCPUs (AMD EPYC).", "Our DFT code, DD-RSH-CAM's screened stand-in single point with band energies (48 atoms, 12 k-points, bands at 5 k-points): 8.7 min on 32 vCPUs (AMD EPYC).", "Its runs, timed or not, include those on the perfect crystal, and any on an element, but not those behind its hull of competing phases."]}}